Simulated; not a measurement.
{"subject": "A step of wet etching: the Ge–Si bond of GeH–Si at a corner of a ten-atom cage cut from silicon and capped with H, as on a (111) face, with Si elsewhere, attacked in water by water, with 3 further water molecules", "context": "The cluster is a free molecule that stands for one site of SiGe, with no lattice to hold it. The etchant is met in rinses and every aqueous bath. Clusters and etchants are crossed systematically, so this needn't be a workable etch, and one step's rate isn't a film's etch rate.", "cluster_smiles": "[SiH2]1[SiH]2[SiH2][SiH]3[SiH2][SiH]1[SiH2][GeH:1]([SiH2]2)[SiH2:2]3", "etchant_smiles": "[OH2:3]", "numbered_atoms": "1 is the centre, 2 leaves it, and 3 or an atom like it attacks. Protons on N, O, S and halogens are free to move, so the names are of the starting forms.", "total_charge": 0, "method": {"search": "A learned potential (OrbMol-v2), with a correction for the solvent that we fitted to DFT, searched at random for the complexes, intermediates and saddles, with protons passing directly or by way of the other molecules. It kept only paths on which the named etchant breaks the named bond, though a water may bind the centre too, and which leave the cluster's other bonds whole. So an attack by another of the molecules, on another bond or on a capping group may be faster. Most of that search ran on a quicker network that we taught to copy the potential, which then refined the lowest. All structures are closed shells, so no path by way of radicals, or of the solid's own electrons and holes, was searched.", "structures_and_vibrations": "B3LYP-D4 in PySCF, in a C-PCM continuum of water with SMD's radii (but at least 2 Å for metals), then converged the lowest candidates, followed each saddle downhill to both its ends by relaxations in short steps, and gave the vibrations, by differences of its forces. Its basis is def2-SVP on H to F, and def2-TZVP on heavier atoms without the main groups' f functions, with diffuse functions on N, chalcogens and halogens. Every structure, vibration and energy here is from DFT or beyond. ", "energies": "Final energies are single points by PySCF, in the def2-TZVPD basis with density fitting, in SMD's continuum of water at 25 °C, with SMD18's radii for Br and I and at least 2 Å for each metal. Elements past Kr have def2's scalar-relativistic core potentials, and there is no other relativity, no spin–orbit coupling and no counterpoise correction. The second continuum is C-PCM, with 1.2 times the van der Waals radii (1.32 Å for H, and at least 2.4 Å for metals) and no surface tensions. The values in a vacuum are on the same structures. There most ions with two or more negative charges don't bind their last electrons, which only the basis holds in.", "charges_and_bond_orders": "Charges, Wiberg's bond orders (both in intrinsic atomic orbitals) and frontier levels are ωB97M-V's in SMD. Atoms are numbered by their lines in that point's own structure, and angles are in degrees.", "free_energies": "A free energy adds to each method's energy the zero-point and thermal terms of a rigid rotor and harmonic oscillator, with Grimme's free-rotor entropy for soft modes, at 1 mol/L. Each state is the lowest arrangement that was found for it, with no symmetry number or entropy of conformers, so values are for one bond. Changes of conformer and of hydrogen bonds, the moves of protons away from an intermediate's centre or within the reactants' and products' complexes, and a metal's uptake of water are all taken to be fast.", "barriers_and_rates": "The barrier is the largest rise in free energy along the path, from the separate reactants, their complex, or any intermediate that is reached before that rise's top. B3LYP-D4, with estimated thermal terms, judges which minima off the path are so reached. But where such a minimum seemed deep enough to raise the barrier, and its way in lay within about 30 kJ/mol of that top, ωB97M-V at 25 °C settles it for all methods. Every method's barrier is along the path that is lowest by ωB97M-V, which needn't be its own lowest. Rates are Eyring's, with no tunnelling or recrossing. The continuum is that of pure water at 25 °C at every temperature, which is a rough stand-in for a hot or concentrated bath, and its own entropy is counted in the energy. Bringing molecules together costs a gas's entropy here, so a barrier from the separate reactants probably grows too fast with temperature, by roughly 15 kJ/mol in 100 K, and these rates give no reliable activation energy."}, "known_errors": "These calculations missed their check against measurements, in every method. On 31 measured rates of molecules in water, ωB97M-V's barriers are 13 kJ/mol (17%) off on average, which is over a hundredfold in rate. It orders 49 of 53 clearly different pairs of molecules' rates rightly, but its differences are about as far off as the measured ones are large. Against 19 etch rates of Si, Ge and their compounds, each taken as one site's barrier, it's 27 kJ/mol (30%) off, and orders only 16 of 21 clear pairs rightly, so it doesn't predict selectivities. Its 22 activation energies are 30 kJ/mol (51%) too low on average. No molecule tested an oxidation, fluoride's attack on Si, or any bond of Si or Ge but Si–O, and nothing tested HfO₂, ZrO₂, a low-k film or any III–V compound but AlN. For bonds of Ge, ωB97M-V rightly makes SiGe slower than Si in TMAH, but with a barrier 40 kJ/mol (46%) too high. That of Ge in H₂O₂ is 57 (83%) too high, which wrongly makes it slower than Si there, though it really etches far faster. In our own tests, three new searches in place of the one, with an earlier and less thorough way of following them up, moved 102 barriers by 4 kJ/mol (6%) on average, 13 of them by over 10, and by at most 26. Converging and vibrating the structures again in a triple-zeta basis on every atom moved 21 smaller cases' barriers by 1.2 kJ/mol (1.4%) on average, and by at most 4. The forces leave out the grid's response. Adding it, on a finer grid, moved 34 structures' free energies by 0.3 kJ/mol on average (0.4% of a typical barrier), and by at most 3.", "separate_reactants": {"about": "The zero of every level is the cluster alone at 1 mol/L, and the etchant together with its waters at 13.8 mol/L, which is pure water's 55.3 shared among such clusters, each in the continuum.", "cluster": {"centre": "Ge8", "centre's_charge": -0.1, "centre's_neighbours": [{"atoms": "Ge8–Si10", "group": "SiH₂(Si), which leaves", "length_ang": 2.395, "bond_order": 0.99, "charge": 0.28}, {"atoms": "Ge8–Si7", "group": "SiH₂(Si)", "length_ang": 2.395, "bond_order": 0.99, "charge": 0.28, "angle_from_the_leaving_atom": 109}, {"atoms": "Ge8–Si9", "group": "SiH₂(Si)", "length_ang": 2.395, "bond_order": 0.99, "charge": 0.28, "angle_from_the_leaving_atom": 109}, {"atoms": "Ge8–H22", "group": "H", "length_ang": 1.548, "bond_order": 0.96, "charge": -0.04, "angle_from_the_leaving_atom": 110}], "highest_filled_eV": -9.39, "lowest_empty_eV": 0.417}, "etchant_with_its_waters": {"molecules": "4 H₂O", "highest_filled_eV": -11.552}}, "mechanism": "direct: no adduct of the new group was found to lie on the path", "lowest_path_found": [{"point": "the reactants' complex", "molecules": "GeSi₉H₁₆ + 4 H₂O", "free_energy_at_25_C_kJ_per_mol": {"ωB97M-V": 20.2, "PBE0-D3(BJ)": 18.7, "r²SCAN-D4": 20.8, "LC-ωPBE-D3(BJ)": 18.7, "ωB97M-V in C-PCM": 30.6}, "energy_without_thermal_terms_by_ωB97M-V_kJ_per_mol": -24.0, "centre": "Ge8", "centre's_charge": -0.1, "centre's_neighbours": [{"atoms": "Ge8–Si10", "group": "SiH₂(Si), which leaves", "length_ang": 2.396, "bond_order": 0.98, "charge": 0.28}, {"atoms": "Ge8–Si7", "group": "SiH₂(Si)", "length_ang": 2.395, "bond_order": 0.99, "charge": 0.27, "angle_from_the_leaving_atom": 108}, {"atoms": "Ge8–Si9", "group": "SiH₂(Si)", "length_ang": 2.395, "bond_order": 0.99, "charge": 0.28, "angle_from_the_leaving_atom": 108}, {"atoms": "Ge8–H26", "group": "H", "length_ang": 1.549, "bond_order": 0.96, "charge": -0.04, "angle_from_the_leaving_atom": 110}]}, {"point": "saddle 1", "what": "Between the two ends of its descents, Ge8–O11 forms and Ge8–Si10 breaks.", "unstable_mode_per_cm": "73i", "that_mode_mostly_changes": ["Ge8–Si10"], "free_energy_at_25_C_kJ_per_mol": {"ωB97M-V": 195.2, "PBE0-D3(BJ)": 190.4, "r²SCAN-D4": 190.5, "LC-ωPBE-D3(BJ)": 212.9, "ωB97M-V in C-PCM": 203.0}, "energy_without_thermal_terms_by_ωB97M-V_kJ_per_mol": 151.4, "centre": "Ge8", "centre's_charge": 0.37, "centre's_neighbours": [{"atoms": "Ge8–Si10", "group": "SiH₂(Si), which leaves", "length_ang": 3.036, "bond_order": 0.35, "charge": -0.2}, {"atoms": "Ge8–Si7", "group": "SiH₂(Si)", "length_ang": 2.387, "bond_order": 0.97, "charge": 0.28, "angle_from_the_leaving_atom": 82}, {"atoms": "Ge8–Si9", "group": "SiH₂(Si)", "length_ang": 2.389, "bond_order": 0.97, "charge": 0.28, "angle_from_the_leaving_atom": 82}, {"atoms": "Ge8–O11", "group": "OH₂", "length_ang": 2.015, "bond_order": 0.48, "charge": -0.68, "hydrogen_bonds_accepted": 0, "angle_from_the_leaving_atom": 78}, {"atoms": "Ge8–H26", "group": "H", "length_ang": 1.585, "bond_order": 0.84, "charge": -0.16, "angle_from_the_leaving_atom": 163}], "other_imaginary_modes_counted_as_real_per_cm": ["60i"]}, {"point": "intermediate 1", "what": "an intermediate with the bond broken and a new group on the centre", "molecules": "GeSi₉H₁₈O + 3 H₂O", "free_energy_at_25_C_kJ_per_mol": {"ωB97M-V": 178.7, "PBE0-D3(BJ)": 175.2, "r²SCAN-D4": 171.0, "LC-ωPBE-D3(BJ)": 192.1, "ωB97M-V in C-PCM": 191.0}, "energy_without_thermal_terms_by_ωB97M-V_kJ_per_mol": 144.6, "centre": "Ge8", "centre's_charge": 0.45, "centre's_neighbours": [{"atoms": "Ge8–Si10", "group": "SiH₂(Si), which leaves", "length_ang": 4.085, "bond_order": 0, "charge": -0.22}, {"atoms": "Ge8–Si7", "group": "SiH₂(Si)", "length_ang": 2.406, "bond_order": 0.97, "charge": 0.28, "angle_from_the_leaving_atom": 85}, {"atoms": "Ge8–Si9", "group": "SiH₂(Si)", "length_ang": 2.41, "bond_order": 0.96, "charge": 0.25, "angle_from_the_leaving_atom": 79}, {"atoms": "Ge8–O13", "group": "OH₂", "length_ang": 1.915, "bond_order": 0.61, "charge": -0.7, "hydrogen_bonds_accepted": 0, "angle_from_the_leaving_atom": 47}, {"atoms": "Ge8–H26", "group": "H", "length_ang": 1.543, "bond_order": 0.96, "charge": -0.05, "angle_from_the_leaving_atom": 146}]}, {"point": "saddle 2", "what": "Between the two ends of its descents, H38 moves from O14 to Si10.", "unstable_mode_per_cm": "387i", "that_mode_mostly_changes": ["Si10–H38", "O14–H38"], "free_energy_at_25_C_kJ_per_mol": {"ωB97M-V": 169.5, "PBE0-D3(BJ)": 171.3, "r²SCAN-D4": 165.6, "LC-ωPBE-D3(BJ)": 183.2, "ωB97M-V in C-PCM": 179.6}, "energy_without_thermal_terms_by_ωB97M-V_kJ_per_mol": 138.8, "note": "By ωB97M-V, with the thermal terms, it lies under a neighbouring minimum, and so is no barrier from that side.", "centre": "Ge8", "centre's_charge": 0.45, "centre's_neighbours": [{"atoms": "Ge8–Si10", "group": "SiH₂(Si), which leaves", "length_ang": 4.207, "bond_order": 0, "charge": -0.17}, {"atoms": "Ge8–Si7", "group": "SiH₂(Si)", "length_ang": 2.399, "bond_order": 0.98, "charge": 0.28, "angle_from_the_leaving_atom": 76}, {"atoms": "Ge8–Si9", "group": "SiH₂(Si)", "length_ang": 2.401, "bond_order": 0.97, "charge": 0.27, "angle_from_the_leaving_atom": 89}, {"atoms": "Ge8–O14", "group": "OH₂", "length_ang": 1.939, "bond_order": 0.56, "charge": -0.72, "hydrogen_bonds_accepted": 0, "angle_from_the_leaving_atom": 43}, {"atoms": "Ge8–H26", "group": "H", "length_ang": 1.539, "bond_order": 0.95, "charge": -0.06, "angle_from_the_leaving_atom": 140}], "other_changing_bonds": [{"atoms": "Si10–H38", "length_ang": 1.947, "bond_order": 0.41}, {"atoms": "O14–H38", "length_ang": 1.135, "bond_order": 0.5}]}, {"point": "the products' complex", "molecules": "GeSi₉H₁₈O + 3 H₂O", "free_energy_at_25_C_kJ_per_mol": {"ωB97M-V": 44.2, "PBE0-D3(BJ)": 62.9, "r²SCAN-D4": 49.0, "LC-ωPBE-D3(BJ)": 56.4, "ωB97M-V in C-PCM": 48.8}, "energy_without_thermal_terms_by_ωB97M-V_kJ_per_mol": 4.9, "centre": "Ge8", "centre's_charge": 0.49, "centre's_neighbours": [{"atoms": "Ge8–Si10", "group": "SiH₃(Si), which leaves", "length_ang": 5.797, "bond_order": 0, "charge": 0.42}, {"atoms": "Ge8–Si7", "group": "SiH₂(Si)", "length_ang": 2.391, "bond_order": 0.98, "charge": 0.26}, {"atoms": "Ge8–Si9", "group": "SiH₂(Si)", "length_ang": 2.397, "bond_order": 0.96, "charge": 0.25}, {"atoms": "Ge8–O11", "group": "OH", "length_ang": 1.843, "bond_order": 0.72, "charge": -0.83, "hydrogen_bonds_accepted": 1}, {"atoms": "Ge8–H26", "group": "H", "length_ang": 1.548, "bond_order": 0.93, "charge": -0.07}]}], "barrier": {"at_25_C_kJ_per_mol": {"ωB97M-V": 195.2, "PBE0-D3(BJ)": 190.4, "r²SCAN-D4": 190.5, "LC-ωPBE-D3(BJ)": 212.9, "ωB97M-V in C-PCM": 203.0}, "range_over_the_methods_kJ_per_mol": 22.5, "that_range_as_percent_of_ωB97M-V's_barrier": 12, "by_ωB97M-V_it_runs": "from the separate reactants to saddle 1", "its_parts_by_ωB97M-V_kJ_per_mol": {"energy_in_a_vacuum": 175.2, "the_continuum": -23.7, "zero_point_energy": 1.0, "thermal_enthalpy": 1.5, "minus_T_times_entropy": 41.3}, "the_same_rise_by_the_structures'_B3LYP-D4_kJ_per_mol": 203.8}, "rates": [{"celsius": 25, "barrier_by_ωB97M-V_kJ_per_mol": 195.2, "log10_of_the_rate_per_second_in_pure_water": {"ωB97M-V": -21.4, "PBE0-D3(BJ)": -20.6, "r²SCAN-D4": -20.6, "LC-ωPBE-D3(BJ)": -24.5, "ωB97M-V in C-PCM": -22.8}}, {"celsius": 80, "barrier_by_ωB97M-V_kJ_per_mol": 203.5, "log10_of_the_rate_per_second_in_pure_water": {"ωB97M-V": -17.2, "PBE0-D3(BJ)": -16.5, "r²SCAN-D4": -16.5, "LC-ωPBE-D3(BJ)": -19.8, "ωB97M-V in C-PCM": -18.4}}, {"celsius": 160, "barrier_by_ωB97M-V_kJ_per_mol": 215.7, "log10_of_the_rate_per_second_in_pure_water": {"ωB97M-V": -13.1, "PBE0-D3(BJ)": -12.5, "r²SCAN-D4": -12.5, "LC-ωPBE-D3(BJ)": -15.2, "ωB97M-V in C-PCM": -14.0}}], "another_path": {"mechanism": "direct: no adduct of the new group was found to lie on the path", "points": ["the reactants' complex", {"point": "saddle 3", "what": "Between the two ends of its descents, Ge8–O12 forms, Ge8–Si10 breaks and H34 moves from O12 to Si10.", "unstable_mode_per_cm": "92i", "that_mode_mostly_changes": ["Ge8–Si10"], "free_energy_at_25_C_kJ_per_mol": {"ωB97M-V": 200.3, "PBE0-D3(BJ)": 193.7, "r²SCAN-D4": 195.2, "LC-ωPBE-D3(BJ)": 215.4, "ωB97M-V in C-PCM": 208.9}, "energy_without_thermal_terms_by_ωB97M-V_kJ_per_mol": 161.2, "centre": "Ge8", "centre's_charge": 0.39, "centre's_neighbours": [{"atoms": "Ge8–Si10", "group": "SiH₂(Si), which leaves", "length_ang": 3.152, "bond_order": 0.3, "charge": -0.25}, {"atoms": "Ge8–Si7", "group": "SiH₂(Si)", "length_ang": 2.388, "bond_order": 0.97, "charge": 0.29, "angle_from_the_leaving_atom": 82}, {"atoms": "Ge8–Si9", "group": "SiH₂(Si)", "length_ang": 2.39, "bond_order": 0.97, "charge": 0.27, "angle_from_the_leaving_atom": 81}, {"atoms": "Ge8–O12", "group": "OH₂", "length_ang": 1.996, "bond_order": 0.49, "charge": -0.66, "hydrogen_bonds_accepted": 0, "angle_from_the_leaving_atom": 75}, {"atoms": "Ge8–H26", "group": "H", "length_ang": 1.58, "bond_order": 0.84, "charge": -0.14, "angle_from_the_leaving_atom": 160}]}, "the products' complex"], "barrier_at_25_C_kJ_per_mol": {"ωB97M-V": 200.3, "PBE0-D3(BJ)": 193.7, "r²SCAN-D4": 195.2, "LC-ωPBE-D3(BJ)": 215.4, "ωB97M-V in C-PCM": 208.9}}, "net_reaction": {"about": "That bond's reaction with the neutral reagent, between separate molecules in the continuum with no explicit water, each at 1 mol/L but for water, which is pure. Against eight measured equilibria, ωB97M-V's net reactions are 28 kJ/mol (109%) too favourable for the four in which HF replaces a borate's OH, and 6 (47%) off on average for the rest.", "smiles": "O + [SiH2]1[SiH]2[SiH2][SiH]3[SiH2][SiH]1[SiH2][GeH]([SiH2]2)[SiH2]3 >> [OH][GeH]1[SiH2][SiH]2[SiH2][SiH]([SiH3])[SiH2][SiH]([SiH2]2)[SiH2]1", "free_energy_at_25_C_kJ_per_mol": {"ωB97M-V": 40.4, "PBE0-D3(BJ)": 53.4, "r²SCAN-D4": 41.3, "LC-ωPBE-D3(BJ)": 52.6, "ωB97M-V in C-PCM": 42.7}, "energy_without_thermal_terms_by_ωB97M-V_kJ_per_mol": 23.4}, "other_saddles_or_held_points": {"about": "These are the structures' own B3LYP-D4 energies, with no thermal terms, above the reactants' complex. None is on the paths above.", "list": [{"between": ["the products' complex", "an intermediate with the bond broken and a new group on the centre"], "is_a_saddle": true, "energy_kJ_per_mol": 166.6, "changing_bonds_ang": ["Ge–O 2.64", "Si–H 1.93", "O–H 1.16"]}, {"between": ["the products' complex", "an intermediate with the bond broken and a new group on the centre"], "is_a_saddle": true, "energy_kJ_per_mol": 168.4, "changing_bonds_ang": ["O–H 1.02", "O–H 1.25", "O–H 1.18"]}, {"between": ["the reactants' complex", "an intermediate with the bond broken and a new group on the centre"], "is_a_saddle": true, "energy_kJ_per_mol": 184.0, "changing_bonds_ang": ["Ge–Si 3.41", "Ge–O 1.94", "O–H 1.20", "O–H 1.22"]}]}, "starts_in_the_search": 8763, "series": ["MH–M′ in a ten-atom cage, as on a (111) face, in which what changes is the elements", "GeH–Si at a corner of a ten-atom cage cut from silicon and capped with H, as on a (111) face, with Si elsewhere with each etchant"], "structures_ang": {"the separate cluster": ["Si -2.567 -0.672 -0.520", "Si -1.834 0.407 1.433", "Si -0.253 -0.946 2.520", "Si 1.576 -1.367 1.109", "Si 0.819 -2.434 -0.840", "Si -0.755 -1.093 -1.952", "Si 0.247 0.939 -2.561", "Ge 1.016 2.061 -0.590", "Si -0.846 2.457 0.862", "Si 2.602 0.664 0.536", "H -3.572 0.178 -1.217", "H -3.229 -1.958 -0.161", "H -2.997 0.637 2.340", "H -0.886 -2.236 2.913", "H 0.215 -0.272 3.763", "H 2.552 -2.250 1.812", "H 0.198 -3.741 -0.484", "H 1.972 -2.709 -1.743", "H -1.241 -1.806 -3.170", "H -0.735 1.797 -3.280", "H 1.393 0.687 -3.479", "H 1.679 3.405 -0.975", "H -0.386 3.161 2.092", "H -1.841 3.330 0.180", "H 3.097 1.349 1.763", "H 3.772 0.412 -0.350"], "the reactants' complex": ["Si -0.402 -2.086 1.788", "Si 0.177 -2.349 -0.472", "Si 2.441 -2.944 -0.650", "Si 3.801 -1.293 0.320", "Si 3.230 -1.095 2.589", "Si 0.974 -0.484 2.815", "Si 0.641 1.589 1.770", "Ge 1.157 1.386 -0.560", "Si -0.177 -0.317 -1.587", "Si 3.460 0.760 -0.767", "O -3.422 2.028 -2.990", "O -3.406 1.040 0.767", "O -2.372 3.130 -0.698", "O -4.572 0.017 -1.502", "H -0.285 -3.389 2.501", "H -1.822 -1.640 1.883", "H -0.668 -3.419 -1.079", "H 2.676 -4.244 0.038", "H 2.800 -3.118 -2.085", "H 5.233 -1.698 0.202", "H 4.091 -0.070 3.243", "H 3.471 -2.395 3.275", "H 0.627 -0.387 4.264", "H -0.764 2.039 1.956", "H 1.533 2.613 2.382", "H 0.906 2.742 -1.265", "H 0.217 -0.448 -3.017", "H -1.616 0.046 -1.539", "H 4.329 1.806 -0.160", "H 3.827 0.639 -2.206", "H -2.709 0.470 1.125", "H -2.696 2.806 -1.575", "H -4.170 -0.839 -1.716", "H -3.887 1.279 -2.541", "H -2.932 1.787 0.324", "H -4.125 2.557 -3.397", "H -4.157 0.288 -0.645", "H -1.410 3.193 -0.791"], "saddle 1": ["Si -1.122 -2.693 -2.796", "Si -1.529 -0.387 -2.925", "Si -3.273 0.213 -1.476", "Si -2.621 -0.312 0.709", "Si -2.471 -2.646 0.796", "Si -0.692 -3.320 -0.578", "Si 1.393 -2.456 0.087", "Ge 1.841 -0.307 -0.852", "Si 0.463 0.778 -2.474", "Si -0.426 0.489 1.004", "O 2.752 0.991 0.391", "O 2.609 0.892 3.011", "O 1.386 3.395 2.937", "O 2.022 3.494 0.237", "H -2.313 -3.436 -3.298", "H 0.033 -3.056 -3.665", "H -1.897 -0.049 -4.333", "H -4.519 -0.486 -1.907", "H -3.525 1.676 -1.625", "H -3.708 0.126 1.645", "H -3.710 -3.343 0.340", "H -2.199 -3.114 2.186", "H -0.550 -4.808 -0.529", "H 2.453 -3.420 -0.340", "H 1.488 -2.348 1.567", "H 3.267 -0.434 -1.533", "H 0.184 2.157 -1.990", "H 1.222 0.922 -3.755", "H -0.651 1.980 1.128", "H -0.191 0.125 2.456", "H 2.673 0.836 1.387", "H 2.467 1.956 0.256", "H 2.175 1.770 3.123", "H 1.953 0.250 3.325", "H 1.646 4.103 3.549", "H 0.425 3.306 3.045", "H 1.742 3.592 1.178", "H 1.205 3.566 -0.281"], "intermediate 1": ["Si 2.681 1.756 1.973", "Si 2.253 1.553 -0.324", "Si 0.609 3.100 -0.962", "Si -1.434 2.777 0.143", "Si -0.981 2.927 2.440", "Si 0.692 1.454 3.181", "Si 0.075 -0.805 3.049", "Ge 0.474 -1.814 0.902", "Si 1.642 -0.652 -0.857", "Si -2.445 0.721 -0.417", "O -1.752 -1.179 -3.598", "O 1.236 -4.331 -1.996", "O -1.304 -2.100 0.252", "O -1.342 -3.357 -1.963", "H 3.231 3.113 2.249", "H 3.697 0.756 2.406", "H 3.511 1.835 -1.077", "H 1.159 4.460 -0.685", "H 0.428 3.002 -2.440", "H -2.239 4.004 -0.171", "H -2.211 2.654 3.241", "H -0.526 4.300 2.810", "H 0.959 1.722 4.626", "H -1.364 -1.020 3.361", "H 0.883 -1.588 4.025", "H 0.937 -3.281 1.021", "H 2.872 -1.448 -1.128", "H 0.781 -0.708 -2.066", "H -3.863 1.035 0.013", "H -2.594 0.961 -1.914", "H -2.026 -0.464 -2.993", "H -2.492 -1.269 -4.219", "H 1.529 -4.225 -1.076", "H 1.876 -3.818 -2.513", "H -1.332 -2.636 -0.639", "H -1.742 -1.130 0.037", "H -0.416 -3.680 -2.073", "H -1.462 -2.624 -2.616"], "saddle 2": ["Si -2.692 0.728 1.825", "Si -2.002 -1.258 0.789", "Si -2.216 -1.114 -1.547", "Si -1.258 0.788 -2.539", "Si -1.981 2.673 -1.343", "Si -1.487 2.537 0.948", "Si 0.827 2.364 1.329", "Ge 1.642 0.119 1.543", "Si 0.190 -1.790 1.430", "Si 1.094 0.647 -2.594", "O 1.562 -2.999 -2.432", "O 0.379 0.390 3.971", "O 3.594 -2.429 -0.665", "O 2.722 -0.012 -0.062", "H -4.143 0.950 1.570", "H -2.514 0.624 3.303", "H -2.868 -2.379 1.265", "H -3.678 -1.177 -1.845", "H -1.610 -2.352 -2.124", "H -1.928 0.892 -3.878", "H -1.345 3.905 -1.893", "H -3.457 2.860 -1.462", "H -1.940 3.792 1.620", "H 1.170 3.065 2.596", "H 1.579 3.024 0.229", "H 2.779 -0.030 2.571", "H 0.185 -2.428 2.774", "H 0.781 -2.756 0.466", "H 1.220 -0.444 -3.648", "H 1.417 1.856 -3.444", "H 1.454 -2.159 -2.916", "H 0.729 -3.099 -1.942", "H 0.753 1.154 4.436", "H -0.580 0.482 4.092", "H 3.536 -3.038 0.088", "H 2.871 -2.710 -1.280", "H 3.088 -0.937 -0.238", "H 2.127 0.260 -0.990"], "the products' complex": ["Si -1.692 2.239 2.704", "Si -2.165 -0.045 2.440", "Si -2.602 -0.559 0.185", "Si -1.855 1.004 -1.402", "Si -0.156 2.524 -0.836", "Si 0.198 2.871 1.464", "Si 2.063 1.618 2.128", "Ge 1.485 -0.669 1.736", "Si -0.341 -1.341 3.135", "Si -1.230 -0.130 -3.357", "O 0.806 -0.599 0.024", "O 0.389 -3.140 -0.926", "O 2.339 -2.737 -2.820", "O 2.777 -0.236 -1.788", "H -1.476 2.546 4.146", "H -2.864 3.036 2.242", "H -3.369 -0.386 3.252", "H -4.081 -0.652 0.012", "H -2.057 -1.907 -0.127", "H -3.049 1.835 -1.743", "H -0.551 3.832 -1.436", "H 1.122 2.132 -1.485", "H 0.464 4.322 1.693", "H 3.268 2.009 1.348", "H 2.356 1.793 3.576", "H 2.678 -1.655 1.706", "H -0.638 -2.791 2.974", "H 0.012 -1.086 4.558", "H -2.313 -1.045 -3.811", "H -0.947 0.832 -4.458", "H 1.054 -3.089 -1.656", "H 3.137 -3.269 -2.681", "H 2.540 0.490 -2.385", "H -0.009 -0.937 -3.122", "H -0.472 -3.204 -1.366", "H 0.567 -1.506 -0.292", "H 2.039 -0.273 -1.124", "H 2.575 -1.826 -2.511"], "saddle 3": ["Si 2.612 -1.473 1.659", "Si 0.627 -0.604 2.557", "Si 0.977 1.579 3.336", "Si 1.615 2.913 1.522", "Si 3.710 2.122 0.841", "Si 3.447 -0.048 -0.007", "Si 2.023 -0.108 -1.877", "Ge -0.269 -0.415 -1.282", "Si -1.079 -0.734 0.944", "Si 0.081 2.532 -0.220", "O -2.509 -3.750 -1.442", "O -1.449 0.708 -2.436", "O -4.460 -1.922 -0.815", "O -3.885 0.049 -2.540", "H 2.368 -2.831 1.097", "H 3.626 -1.608 2.744", "H 0.191 -1.487 3.681", "H -0.293 2.072 3.945", "H 1.997 1.541 4.424", "H 1.788 4.318 2.015", "H 4.707 2.085 1.950", "H 4.285 2.981 -0.235", "H 4.762 -0.581 -0.474", "H 2.434 -1.249 -2.749", "H 2.133 1.127 -2.697", "H -0.792 -1.626 -2.153", "H -1.690 -2.093 1.034", "H -2.165 0.248 1.195", "H 0.525 3.593 -1.208", "H -1.148 3.208 0.354", "H -2.151 -4.217 -0.671", "H -1.790 -3.153 -1.718", "H -4.351 -1.641 0.106", "H -1.427 1.636 -2.129", "H -2.450 0.413 -2.484", "H -3.768 -2.613 -0.960", "H -4.104 -0.683 -1.896", "H -4.130 -0.288 -3.415"]}, "run_times": ["search by a learned potential (OrbMol-v2) plus a model of solvation (38 atoms): 937 s on 32 vCPUs (Intel Xeon).", "convergence of saddles, with the descents to their ends, by B3LYP-D4 in C-PCM water, in PySCF, 8 runs (38 atoms): 1,362 to 12,922 s each on 16 vCPUs (AMD EPYC, Intel Xeon).", "relaxation of the lowest candidates by B3LYP-D4 in C-PCM water, in PySCF, 6 runs (26 to 38 atoms): 82 to 2,848 s each on 16 vCPUs (AMD EPYC).", "vibrations by B3LYP-D4 in C-PCM water, in PySCF, 14 runs (26 to 38 atoms): 1,021 to 2,179 s each on 32 vCPUs (AMD EPYC, Intel Xeon).", "def2-TZVPD single points in PySCF, in four functionals in SMD water, and in ωB97M-V also in C-PCM and a vacuum, 7 runs (38 atoms): 805 to 1,151 s each on 16 vCPUs (AMD EPYC).", "search by a learned potential (OrbMol-v2) plus a model of solvation, 3 runs (12 to 29 atoms): 35 to 615 s each on 16 vCPUs (AMD EPYC).", "relaxation of the lowest candidates by B3LYP-D4 in C-PCM water, in PySCF, 2 runs (3 to 12 atoms): 17 to 133 s each on 4 vCPUs (AMD EPYC).", "vibrations by B3LYP-D4 in C-PCM water, in PySCF, 2 runs (3 to 12 atoms): 7 to 235 s each on 4 vCPUs (AMD EPYC, Intel Xeon).", "search by a learned potential (OrbMol-v2) plus a model of solvation (3 atoms): 10 s on 4 vCPUs (AMD EPYC).", "def2-TZVPD single points in PySCF, in four functionals in SMD water, and in ωB97M-V also in C-PCM and a vacuum, 2 runs (26 to 29 atoms): 538 to 611 s each on 8 vCPUs (AMD EPYC).", "def2-TZVPD single points in PySCF, in four functionals in SMD water, and in ωB97M-V also in C-PCM and a vacuum, 2 runs (3 to 12 atoms): 18 to 81 s each on 4 vCPUs (AMD EPYC)."]}